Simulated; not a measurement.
{"formula": "AcZnSbO5", "space_group": "C2/c", "property": "spin–orbit splittings at the band edges", "method": {"name": "r²SCAN with spin–orbit coupling", "program": "dft", "known_error": "In our tests on 11 semiconductors with no atom heavier than tellurium, r²SCAN's split-off energies were typically 5% under the measured ones (in Carrier and Wei, arXiv:cond-mat/0403409), while its gaps are usually too narrow, and its spin splittings have had only one test against measurement (Sakano et al., arXiv:1205.3005)."}, "notes": ["The bands, and so the gap, were made self-consistent with spin–orbit coupling, with no atom moved.", "The crystal has an inversion, which with time reversal keeps every level twofold, so no band's spins are split.", "The remaining notes are on the crystal's structure and ground state.", "The gap in r²SCAN is typically 20 to 30% too narrow, by our tests."], "structure": {"cell": {"a": 6.713, "b": 9.56, "c": 7.382, "beta": 110.17}, "sites": [["Zn", "4e", 0, 0.3134, 0.25], ["Ac", "4e", 0, 0.6614, 0.25], ["Sb", "4a", 0, 0, 0], ["O", "4e", 0, 0.9296, 0.25], ["O", "8f", 0.0986, 0.1932, 0.0875], ["O", "8f", 0.1959, 0.4445, 0.4344]], "relaxed_in": "r²SCAN", "starting_structure": "a calculated one from the Alexandria database"}, "values": {"r²SCAN_gap_without_the_coupling_eV": 2.94, "r²SCAN_gap_with_the_coupling_eV": 2.93, "valence_top_at": "Γ", "conduction_bottom_at": "Γ", "valence_spin_splitting_meV": 0, "valence_spin_splitting_coefficient_α_eV_Å": 0, "conduction_spin_splitting_meV": 0, "conduction_spin_splitting_coefficient_α_eV_Å": 0}, "ground_state": {"method": "r²SCAN", "program": "dft", "energy_above_hull_meV_per_atom": 6, "magnetic_order": "none"}, "notes_on_the_results": {"notes": ["Without the coupling, neither edge is a threefold level that lies clear of the other bands, so no split-off energy is given."]}, "run_times": {"this_property": ["r²SCAN+SOC single point with band energies (16 atoms, 45 k-points, with a search for the band edges over many further k-points): 8.1 min on 16 vCPUs (Intel Xeon)."]}}